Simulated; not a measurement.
{"formula": "Ba2BiSbO6", "space_group": "C2/m", "property": "band gap under pressure", "method": {"name": "r²SCAN, from cells of slightly less and more volume with the shape and atoms relaxed, at 0 K", "program": "dft", "known_error": "In our tests of r²SCAN on nine mostly stiff crystals without moments, the gap's dE/d ln V was on average 1.0 eV from the measured one and its dE/dP 7 meV per GPa, though a soft crystal's error per GPa can be many times that."}, "notes": ["The slopes leave out spin–orbit coupling, which can change them.", "The remaining notes are on the crystal's structure and ground state.", "With spin–orbit coupling a gap in r²SCAN is usually too narrow, so it needn't be nearer the real one than the gap without."], "caution": "Some of these results are doubtful; see the notes after them.", "values": {"gap_slope_with_pressure_meV_per_GPa": 18.1, "gap_slope_with_log_volume_eV": -2.4, "least_direct_gap_slope_with_log_volume_eV": -3.78, "hydrostatic_bulk_modulus_GPa": 132}, "structure": {"cell": {"a": 10.465, "b": 6.041, "c": 6.094, "beta": 125.32}, "sites": [["Ba", "4i", 0.2489, 0, 0.7459], ["Bi", "2a", 0, 0, 0], ["Sb", "2d", 0, 0.5, 0.5], ["O", "4i", 0.2692, 0, 0.2141], ["O", "8j", 0.0294, 0.2666, 0.2999]], "relaxed_in": "r²SCAN", "starting_structure": "a measured one from the Crystallography Open Database"}, "ground_state": {"method": "r²SCAN", "program": "dft", "energy_above_hull_meV_per_atom": 0, "band_gap_eV": 2.28, "band_gap_with_spin_orbit_eV": 2.02, "magnetic_order": "none"}, "notes_on_the_results": {"notes": ["With 2% less and more volume (steps of 0.02 in ln V), and the shape and atoms relaxed, the pressure changes by +2.76 and −2.52 GPa, which is a bulk modulus of 132 GPa. Each 1% of volume changes a by 0.34%, b by 0.36% and c by 0.29%, and the angles too.", "The r²SCAN gap changes by +47 meV when squeezed and by −49 meV when stretched, so dE/d ln V is −2.40 eV and dE/dP is 18.1 meV per GPa.", "The least direct gap changes by +73 meV when squeezed and by −79 meV when stretched, so its dE/d ln V is −3.78 eV and its dE/dP is 28.6 meV per GPa.", "Its elastic constants didn't settle whether the structure is mechanically stable, and these results are for it with its symmetry kept.", "The remaining notes are on the crystal's structure and ground state.", "Without spin–orbit coupling, a wide gap in r²SCAN of an oxide of Bi is typically within about 10% of the measured edge of absorption."]}, "run_times": {"this_property": ["r²SCAN relaxation in a fixed cell, 7 runs (10 atoms, 6×6×6 k-mesh): from 8 s (1 step) to 20 s (2 steps) on 16 vCPUs (AMD EPYC), summing to 85 s.", "r²SCAN single point with band energies, 3 runs (10 atoms, 4×4×4 k-mesh, bands at 74 k-points): 13 to 15 s each on 4 vCPUs (AMD EPYC), summing to 41 s.", "Together these used 25 vCPU-minutes."]}}